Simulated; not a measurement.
{"property": "XPS core-level shifts at a defect", "host": "diamond", "formula": "C", "space_group": "Fd-3m", "defect": "S on a site of C", "symbol": "S_C(0)", "charge": 0, "series": ["Core-level shifts of S in diamond", "Core-level shifts of the host's atoms around a guest on a site of C in diamond"], "method": "Every value is calculated by DFT, and not measured, in the plane-wave PAW program VASP 6.6.1. The cell has 216 sites, on a lattice from r²SCAN in our DFT code, with one mean-value k-point, a cutoff of 410 eV and the PAW files C and S_GW. The start is the lowest state of this charge in an earlier search of many sites, shapes and spins, in r²SCAN and HSE06. Its relaxation is in the meta-GGA r²SCAN, as a closed shell. That state's bonds, charges and core levels are used to choose at most three atoms, within 5.5 Å of the defect. On that structure, r²SCAN, the screened hybrid HSE06 and the GGA PBEsol give each one's binding energy as the difference of two total energies (ΔSCF), without and with a whole core hole. Its electron leaves the cell, the valence electrons relax, and the atoms and the other core electrons are held. The hole has no spin, and there is no spin–orbit coupling. Such an energy holds a constant of the PAW file, so only its shift is given, from a reference in the same supercell. Our own code aligns each cell with the perfect one by its far atoms' core levels, and takes out the potential of a charged defect's images, as Kumagai and Oba's point charges (Phys. Rev. B 89, 195205) in the crystal's calculated static permittivity. The warm-ups start from neutral atoms' density, which in a charged cell draws a harmless warning from VASP's mixer (BRMIX).", "definitions": "A positive shift is to a higher binding energy. It's that between two peaks of one sample, with one Fermi level, in the limit of few defects. A defect that moves the Fermi level also moves all the peaks together, which isn't counted. A charged defect's own potential is counted, with no screening by free carriers or by a nearby defect of the other sign. The initial-state part is from the Kohn–Sham core level in the ground state, and the screening part is the rest, which is negative where the electrons screen the hole better than at the reference. The final state is the one that an SCF with a closed shell reached, and there are no satellites, widths or intensities. Few atoms lie beside a dilute defect, so a shift doesn't show that its peak could be seen. A small v is a vacancy.", "lab_check": "This method missed its lab check, whose mark was a mean miss of 25%. On 36 shifts of a host's atom with one or two known bonds changed, r²SCAN's mean miss was 0.63 eV, or 56% of the measured shifts' mean size (59% in HSE06 and 52% in PBEsol). Of the 34 that were measured at 0.3 eV or more, it gave 33 the right sign and 1 almost no shift, but it gave the smaller shift of Si–H in silicon the wrong sign. All are lines of O, C, Si, Ge or As, so no metal's line was checked, and none was measured at a lone defect in a bulk crystal. They are of the same bond at a surface, at an interface or in a film, where its strain, screening and charge differ. Our shift was too large in 13 of the 14 where our defect was charged (mostly O–H), and too small in 15 of the 22 where it was neutral. On 6 shifts between two forms of a guest, mostly in heavily doped or implanted samples, r²SCAN's mean miss was 2.55 eV (89%), with every sign right. Most of that miss is from two shifts in SiO₂ between forms of opposite charge, which it made about 2.5 times too large.", "known_error": "In our tests in r²SCAN, a cell about twice as large moved 35 shifts at 16 charged defects by a mean 0.02 eV (1.5% of their mean size) and at most 0.08, and 12 shifts at 6 neutral ones by a mean 0.04 eV (6%) and at most 0.15, at a deep defect in silicon. A cutoff of 600 eV with harder PAW files for the light elements moved 20 shifts by a mean 0.01 eV (0.7%). Like atoms' core levels in the perfect cells differ by up to 0.04 eV, and mostly by under 0.01, so a shift of under 0.1 eV means little. Searching 61 defects again, with three times the random moves, found a lower state at 7 of their 183 stable charges (4%).", "notes": ["With one k-point, atoms that should be alike beside a deep defect in silicon can differ in their places and shifts, and the most shifted of them is the one given. This host has shown the same error.", "In our tests on a few gas molecules, the frozen core of this PAW file for S made S 2p shifts about 6% larger than all-electron ΔSCF's in PySCF."], "lines": [{"line": "S 2p", "atom": "S1", "which": "the defect's own S", "neighbours_in_r²SCAN": "4 C at 1.71 to 1.74 Å", "against": "the line of S_C(+2) in the same crystal", "shift_eV": {"r²SCAN": -5.1, "HSE06": -5.3, "PBEsol": -4.91}, "agreement_between_methods": "The three methods agree on the sign. They span 0.39 eV, or 8% of their mean size.", "parts_in_r²SCAN_eV": {"initial_state": -4.97, "screening": -0.13}, "alignment_and_images_included_in_r²SCAN_eV": -1.27, "reference_sites_in_r²SCAN": [{"neighbours": "4 C at 1.70 Å"}]}, {"line": "C 1s", "atom": "C3", "which": "the C whose bonds the defect changes most, or one of several such, which is on or near a site of its own, 1.7 Å from the nearest part of the defect", "neighbours_in_r²SCAN": "3 C at 1.44 to 1.55 Å and 1 S at 1.71 Å", "against": "the line of C in the perfect crystal", "shift_eV": {"r²SCAN": -1.45, "HSE06": -1.56, "PBEsol": -1.34}, "agreement_between_methods": "The three methods agree on the sign. They span 0.22 eV, or 15% of their mean size.", "parts_in_r²SCAN_eV": {"initial_state": -0.88, "screening": -0.57}, "alignment_and_images_included_in_r²SCAN_eV": 0.11, "reference_sites_in_r²SCAN": [{"neighbours": "4 C at 1.54 Å"}]}, {"line": "C 1s", "atom": "C4", "which": "of the C at and around the defect, the one with the largest positive initial-state shift, which is on or near a site of its own, 1.7 Å from the nearest part of the defect", "neighbours_in_r²SCAN": "3 C at 1.51 to 1.55 Å and 1 S at 1.74 Å", "against": "the line of C in the perfect crystal", "shift_eV": {"r²SCAN": 0.34, "HSE06": 0.32, "PBEsol": 0.34}, "agreement_between_methods": "The three methods agree on the sign. They span 0.02 eV, or 6% of their mean size.", "parts_in_r²SCAN_eV": {"initial_state": 0.57, "screening": -0.23}, "alignment_and_images_included_in_r²SCAN_eV": 0.11, "reference_sites_in_r²SCAN": [{"neighbours": "4 C at 1.54 Å"}]}], "structure_in_r²SCAN": {"shape": "One S lies on a 4-fold site of C, with 4 C at 1.71 to 1.74 Å.", "largest_force_eV_per_Å": 0.01, "triplet_above_the_closed_shell_at_this_structure_and_k_point_eV": 0.5, "nearest_and_most_shifted_atoms": {"columns": "atom, x, y and z (Å from the defect's middle), and initial-state shift (eV; C 1s and S 2p) from its own site in the perfect crystal, or for one of the defect's own atoms from its reference", "rows": ["S1 0.000 0.000 0.000 -4.97", "C2 -1.103 -1.108 0.704 -0.88", "C3 1.108 1.103 0.704 -0.88", "C4 -0.950 0.949 -1.100 +0.57", "C5 0.952 -0.953 -1.100 +0.56", "C6 -1.830 -0.052 1.577 +0.05", "C7 0.053 1.830 1.577 +0.05", "C8 -0.050 -1.834 1.577 +0.05", "C9 1.835 0.050 1.577 +0.05", "C10 -1.801 1.801 -0.190 +0.19", "C11 1.804 -1.804 -0.190 +0.19", "C12 0.011 1.792 -1.970 +0.37", "C13 -1.792 -0.011 -1.970 +0.37", "C14 1.795 0.008 -1.970 +0.37", "C15 -0.008 -1.795 -1.970 +0.37", "C16 -1.888 -1.891 -0.210 -0.35"]}, "references": {"S_C(+2)": "One S lies on a 4-fold site of C, with 4 C at 1.70 Å."}, "primitive_cell_Å": ["0.0000 1.7799 -1.7799", "-1.7799 -1.7799 0.0000", "0.0000 1.7799 1.7799"], "supercell_matrix": [[-3, 0, 3], [-3, 0, -3], [-3, -6, -3]], "nearest_image_Å": 10.7}, "run_times": ["r²SCAN relaxation in VASP, with core levels and a triplet's single point, 2 runs (216 atoms): 302 to 463 s each on 16 vCPUs (AMD EPYC, Intel Xeon).", "r²SCAN relaxation of the perfect cell in VASP, with core levels and Bader charges (216 atoms): 156 s on 16 vCPUs (AMD EPYC).", "r²SCAN single point in VASP, and its Bader charges in critic2 (216 atoms): 141 s on 16 vCPUs (AMD EPYC).", "r²SCAN single points without a core hole and with each, in VASP, from a semilocal warm-up, 3 runs (216 atoms): 184 to 4,834 s each on 16 vCPUs (AMD EPYC).", "HSE06 single point without a core hole, in VASP, from a semilocal warm-up, 3 runs (216 atoms): 378 to 483 s each on 16 vCPUs (AMD EPYC, Intel Xeon).", "HSE06 single point with a core hole, in VASP, from a semilocal warm-up, 5 runs (216 atoms): 237 to 502 s each on 16 vCPUs (AMD EPYC, Intel Xeon).", "PBEsol single points without a core hole and with each, in VASP, from a semilocal warm-up, 3 runs (216 atoms): 126 to 258 s each on 16 vCPUs (AMD EPYC).", "PBEsol single point without a core hole, in VASP, from a semilocal warm-up (216 atoms): 80 s on 16 vCPUs (AMD EPYC)."]}